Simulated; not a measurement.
{"formula": "C7H6BrN5", "space_group": "P-1", "property": "Bader charges", "method": {"name": "r²SCAN+rVV10, with Bader's analysis of the density", "program": "our DFT code", "known_error": "In our tests on over 100 crystals, our DFT code's and VASP's mean charges of an element differed by 0.01 e in the median, and by about 0.3 e at most, in perchlorates, where our DFT code's match a calculation with all the electrons."}, "notes": ["Sites are numbered by element in the order of the structure's list, and are given only where an element's atoms differ by 0.05 e or more.", "A Bader charge is not an oxidation state: in a salt it's usually smaller, and in an alloy it also counts how the atoms share the space.", "Our own script averages the atoms' charges, and gives any maximum of the density on a bond between two like atoms of a non-metal or metalloid to those atoms.", "The remaining notes are on the crystal's structure and ground state.", "In a crystal of molecules, the gap in r²SCAN+rVV10 was typically 35 to 45% narrower than by G₀W₀ in our tests."], "structure": {"cell": {"a": 8.058, "b": 9.825, "c": 11.307, "alpha": 108.33, "beta": 99.3, "gamma": 93.35}, "sites": [["C", "2i", 0.0074, 0.2793, 0.4344], ["C", "2i", 0.2058, 0.9419, 0.0263], ["C", "2i", 0.2122, 0.3975, 0.8765], ["C", "2i", 0.2547, 0.0004, 0.5424], ["C", "2i", 0.2559, 0.0058, 0.1562], ["C", "2i", 0.2638, 0.0041, 0.9436], ["C", "2i", 0.3677, 0.1314, 0.1993], ["C", "2i", 0.3719, 0.6483, 0.3288], ["C", "2i", 0.384, 0.1251, 0.5907], ["C", "2i", 0.4103, 0.7102, 0.2407], ["C", "2i", 0.4222, 0.1869, 0.111], ["C", "2i", 0.457, 0.6827, 0.8458], ["C", "2i", 0.4641, 0.1738, 0.7179], ["C", "2i", 0.4597, 0.7005, 0.4535], ["H", "2i", 0.0793, 0.6644, 0.6125], ["H", "2i", 0.0845, 0.3534, 0.5214], ["H", "2i", 0.0886, 0.223, 0.3712], ["H", "2i", 0.1301, 0.3242, 0.7916], ["H", "2i", 0.1371, 0.4524, 0.9454], ["H", "2i", 0.2109, 0.9619, 0.2236], ["H", "2i", 0.2243, 0.9557, 0.8414], ["H", "2i", 0.3031, 0.3403, 0.9189], ["H", "2i", 0.3464, 0.6699, 0.1423], ["H", "2i", 0.4104, 0.1837, 0.3002], ["H", "2i", 0.4295, 0.1234, 0.7844], ["H", "2i", 0.431, 0.6521, 0.5232], ["N", "2i", 0.0625, 0.8378, 0.4168], ["N", "2i", 0.0908, 0.8259, 0.5315], ["N", "2i", 0.1662, 0.9482, 0.4219], ["N", "2i", 0.2086, 0.9242, 0.6133], ["N", "2i", 0.2726, 0.5111, 0.723], ["N", "2i", 0.3023, 0.5048, 0.8396], ["N", "2i", 0.3706, 0.6233, 0.7251], ["N", "2i", 0.3704, 0.125, 0.9854], ["N", "2i", 0.4157, 0.6088, 0.9198], ["N", "2i", 0.4206, 0.1876, 0.507], ["Br", "2i", 0.0535, 0.7696, 0.9583], ["Br", "2i", 0.1987, 0.4922, 0.2818]], "relaxed_in": "r²SCAN+rVV10", "starting_structure": "a measured one from the Crystallography Open Database"}, "values": {"mean_charges_e": {"C": 0.34, "H": 0.11, "N": -0.6, "Br": -0.08}, "charges_of_unlike_sites_e": {"C1": 0.3, "C2": -0.12, "C3": 0.29, "C4": 1.02, "C5": 0.01, "C6": 0.62, "C7": -0.01, "C8": -0.12, "C9": 0.6, "C10": 0.01, "C11": 0.59, "C12": 1.01, "C13": -0.01, "C14": 0.62, "H1": 0.09, "H2": 0.12, "H3": 0.09, "H4": 0.12, "H5": 0.05, "H6": 0.14, "H7": 0.11, "H8": 0.12, "H9": 0.11, "H10": 0.13, "H11": 0.13, "H12": 0.11, "N1": -0.08, "N2": -0.35, "N3": -0.62, "N4": -0.66, "N5": -0.08, "N6": -0.35, "N7": -0.64, "N8": -1.27, "N9": -0.65, "N10": -1.27}, "mean_basin_volumes_Å3": {"C": 9.4, "H": 6.2, "N": 13.3, "Br": 35.3}}, "ground_state": {"method": "r²SCAN+rVV10", "program": "our DFT code", "energy_above_hull_meV_per_atom": 347, "magnetic_order": "none"}, "notes_on_the_results": {"notes": ["The remaining notes are on the crystal's structure and ground state.", "Its volume ends 6% smaller than in the measured structure from which it began. The calculation leaves out thermal and zero-point expansion."]}, "run_times": {"this_property": ["Our DFT code, r²SCAN+rVV10 single point with Bader charges (76 atoms, 48 k-points): 34 s on 16 vCPUs (AMD EPYC)."]}}